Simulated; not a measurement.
{"step": "CoO(Cp)* → CoO* + (Cp)*", "abbreviations": {"Cp": "cyclopentadienyl, C5H5"}, "face": "Co(0001)", "about": "Part of a network of reactions for the thermal atomic layer deposition of Co on itself. The slab was cut from the crystal at rev-vdW-DF2's lattice (a = 2.478, c = 4.003 Å), and is 6.0 Å thick, with its lowest 50% of atoms held. It's a magnet in rev-vdW-DF2, with up to 1.7 μB on an atom, and the learned potentials that proposed its structures take no spin. In rev-vdW-DF2's tests of this slab with Cl, CO and an adatom, a finer k-mesh than the energies' moved an energy of adsorption by up to 0.02 eV (1.2%), a wider cell (where the site was the same) by 0.01 eV (0.7%), and more held layers by 0.02 eV (0.9%), where the percentages are of those energies' mean size. r²SCAN+rVV10 makes the clean slab a stronger magnet than rev-vdW-DF2 does (1.80 μB an atom against 1.67), and can stand apart on it: counted from CH₄ and H₂, it puts a C atom 0.67 eV higher, against at most 0.13 on the pure metals without spin.", "method": "Plane-wave PAW DFT in our DFT code. rev-vdW-DF2 made the structures and vibrations, from starts that learned potentials proposed, and r²SCAN+rVV10, optB88-vdW and RPBE are single points on those structures. optB88-vdW is close kin to rev-vdW-DF2, so their agreement shows little, and RPBE has no dispersion, so it binds large fragments too weakly. A star marks what is adsorbed. Each fragment is alone in its cell on a clean face, where a film that grows is crowded and rough. Energies are electronic, with no zero-point energy unless they say so. The slab is Co64, with its lowest 32 atoms held, in a cell of 0.85 nm² by 22.5 Å, with a dipole correction. Its k-mesh is 2×2 shifted for structures and 3×3 shifted for energies, which are extrapolated from a Gaussian smearing of 0.2 eV. Each energy had a search for lower electronic states. rev-vdW-DF2's also tested for a magnet, and the other methods have spin only where it found one. Wavenumbers are with the slab held still, so by the reduced mass the stretch of a bond to one of its atoms is too low, by up to about half where that atom is much the lighter. Reactants and products are each at their lowest found, and apart, from runs that aren't among those timed here. Atoms count as bonded within 1.22 times the sum of their covalent radii plus 0.1 Å, and hollows of different stacking aren't told apart.", "search": "The learned potential PET-MAD began 32 scans, and refined the lowest, which it also tried at 24 other places. Another learned potential climbed from 32 copies of the lowest tops. A second search began from a low pose of CoO(Cp)* that DFT had relaxed. DFT tried 4 of the lowest paths, and a lower one may exist. Moves between sites and conformers are taken to be faster than the step. One calculator jumped between all these structures, which is the likely cause of any warning on its trajectory's energy.", "known_errors": ["Against 15 barriers of small molecules on Ru, Rh, Ir and NiAl, derived from measurements (three are those of functionals that match molecular beams, one of them RPBE), the mean absolute error was 0.41 eV (46% of the mean size) in rev-vdW-DF2, 0.50 (55%) in r²SCAN+rVV10, 0.35 (39%) in optB88-vdW and 0.16 (18%) in RPBE. On average rev-vdW-DF2 put the 7 from the gas 0.56 eV (77%) too low, the 5 splittings on the surface 0.29 eV (31%) too low and the 3 recombinations 0.28 eV (22%) too high. In rev-vdW-DF2, 29 differences between them of over 0.2 eV (0.87 on average) were 58% off, and 86% had the right sign. So rev-vdW-DF2 missed our pass mark (0.2 eV and 25%, with differences under 50% off and 85% right in sign). RPBE met it. Trends between faces are barely tested. No measured case had a halogen, a precursor or a large ligand, or was on Mo or a silicide.", "In all 26 whole reactions that were checked against tabulated enthalpies (of metal halides, carbonyls and RuO₄), all four methods put the way from the gaseous precursor to the film too far uphill, by a mean 1.6 to 1.9 eV a molecule (47% to 57% of the mean size). Their spread doesn't show this error, and how it's shared among the steps is unknown.", "A random 162 steps were searched again on PET-MAD alone, about three times as hard and from another seed. In rev-vdW-DF2 its top was over 0.1 eV lower (about 14% of a typical barrier) in 24, and that much higher in 11. Only 10 of the lower ones were converged saddles that lead to the products, and those were at most 0.5 eV lower.", "As a test of the program alone, VASP made r²SCAN+rVV10 single points on the same structures for 1099 steps of smaller fragments without spin. Its barriers differed from our DFT code's by a mean 0.004 eV (0.6% of their mean size), and by at most 0.03."], "outcome": "The top is a saddle that was converged on DFT's forces, with a negative curvature along its mode. DFT relaxations from its two sides gave the structures before and after it. Those could stop at 0.05 eV/Å, so either may be a shelf and no true minimum.", "top_above_the_reactants_eV": {"rev-vdW-DF2": 0.78, "r²SCAN+rVV10": 0.72, "optB88-vdW": 0.89, "RPBE": 1.43, "range": "0.71 eV, 74% of their mean size (0.17 eV without RPBE)"}, "reaction_energy_eV": {"rev-vdW-DF2": 0.41, "r²SCAN+rVV10": 0.18, "optB88-vdW": 0.52, "RPBE": 0.97, "range": "0.79 eV, 152% of their mean size (0.34 eV without RPBE)", "signs": "agree"}, "rates": {"about": "By transition-state theory, at kT/h over the highest in free energy of the top and the two sides, with no tunnelling, diffusion or count of equivalent paths. Where two fragments meet, a constant is per site, and is to be multiplied by both coverages. The adsorbate's atoms vibrate harmonically on a rigid slab, with imaginary modes and those under 50 cm⁻¹ raised to that, which understates the entropy of what is loosely bound.", "°C": [200, 300, 400], "forward": {"rev-vdW-DF2_zero_point_change_to_the_top_eV": -0.13, "rev-vdW-DF2_prefactor_over_the_top_at_300_°C_per_s": "4.4e+12", "log10_rate_constant_per_s": {"rev-vdW-DF2": [5.6, 6.9, 7.8], "r²SCAN+rVV10": [6.2, 7.4, 8.2], "optB88-vdW": [4.4, 5.9, 7.0], "RPBE": [-1.3, 1.2, 3.0], "range": [7.5, 6.2, 5.2], "range_without_RPBE": [1.8, 1.5, 1.2]}}, "backward": {"rev-vdW-DF2_zero_point_change_to_the_top_eV": -0.02, "rev-vdW-DF2_prefactor_over_the_top_at_300_°C_per_s": "4.9e+12", "log10_rate_constant_per_s": {"rev-vdW-DF2": [8.8, 9.5, 10.0], "r²SCAN+rVV10": [7.1, 8.1, 8.8], "optB88-vdW": [8.9, 9.6, 10.0], "RPBE": [7.9, 8.8, 9.4], "range": [1.8, 1.5, 1.2], "range_without_RPBE": [1.8, 1.5, 1.2]}}}, "in_rev-vdW-DF2": {"apart": {"CoO(Cp)*": "Co to 3 Co; O to 3 Co", "CoO*": "Co to 3 Co; O to 3 Co", "(Cp)*": "C to 1 Co (×4); C to 2 Co"}, "along_the_path": {"before": {"eV_against_the_top_on_the_structures_mesh": -0.33, "parting_Co1–C2_Å": 2.11, "bonded": "Co to 3 Co; C to 1 Co (×5); O to 3 Co"}, "top": {"eV_against_the_top_on_the_structures_mesh": 0.0, "parting_Co1–C2_Å": 3.44, "bonded": "Co to 3 Co; C to 1 Co (×5); O to 3 Co"}, "after": {"eV_against_the_top_on_the_structures_mesh": -0.15, "parting_Co1–C2_Å": 3.88, "bonded": "Co to 4 Co; C to 1 Co (×4); C to 2 Co; O to 3 Co"}}, "at_the_top": {"bonds_to_the_slab_Å": {"Co1–Co(s)": [2.18, 2.38, 2.42], "C2–Co(s)": [2.1], "C4–Co(s)": [2.08], "C6–Co(s)": [2.17], "C8–Co(s)": [2.18], "C10–Co(s)": [2.06], "O12–Co(s)": [1.95, 1.97, 2.01]}, "own_bonds_Å": {"C2–C4": 1.46, "C4–C6": 1.45, "C6–C8": 1.48, "C2–C10": 1.46, "C8–C10": 1.45, "Co1–O12": 1.86}, "bader_charge_e": -1.17, "bader_charges_e": {"Co1": 0.34, "C2": -0.14, "C4": -0.13, "C6": -0.17, "C8": -0.17, "C10": -0.13, "O12": -1.02}, "work_function_eV": {"clean": 5.21, "with_it": 4.06}, "d_band_centre_of_the_bonded_atoms_when_clean_eV": -1.39, "moment_of_the_cell_μB": {"clean": 106.89, "with_it": 107.44}, "largest_move_of_a_slab_atom_Å": 0.18, "wavenumbers_cm-1": "34 57 75 90 140 216 218 235 295 303 365 475 536 558 670 738 747 752 770 852 870 920 927 976 1014 1018 1209 1248 1262 1318 1326 2992 3056 3068 3082 3085", "structure_Å": "Co1 0.00 0.00 1.75; C2 3.10 1.45 2.11; H3 2.31 0.97 2.70; C4 3.24 2.90 2.07; H5 2.49 3.58 2.48; C6 4.64 3.23 1.97; H7 5.05 4.17 2.37; C8 5.40 1.97 1.97; H9 6.42 1.89 2.36; C10 4.45 0.88 2.07; H11 4.69 -0.09 2.50; O12 -0.08 -1.82 1.38; Co(s) -1.37 -1.09 0.08; Co(s) -0.08 1.19 -0.07; Co(s) 1.25 -1.10 0.06; Co(s) 2.38 1.06 0.18; Co(s) 3.61 3.27 0.06; Co(s) 4.93 1.00 0.07; Co(s) -0.06 -3.24 0.04"}}, "doubts": ["Some of these results are doubtful; see the notes after them."], "notes_on_the_results": {"doubts": ["On a rigid slab the saddle has no imaginary mode, so its lowest one is left out of the rates.", "The top changes the cell's moment by +0.5 μB in rev-vdW-DF2, but by +2.9 in r²SCAN+rVV10, so their magnetic states may differ."]}, "run_times": ["a search for a fragment's poses with the learned potential PET-MAD (76 atoms): 868 s on 16 vCPUs (AMD EPYC).", "a search for a step's saddles with the learned potential PET-MAD, 2 runs (76 atoms): 1,751 to 3,746 s each on 16 vCPUs (Intel Xeon).", "rev-vdW-DF2 search for a saddle and its ends in our DFT code, with the learned potential PET-MAD choosing the steps, 3 runs (76 atoms): 1,033 to 1,893 s each on 16 vCPUs (AMD EPYC, Intel Xeon).", "rev-vdW-DF2 relaxation of a slab in our DFT code (64 atoms): 82 s on 16 vCPUs (Intel Xeon).", "rev-vdW-DF2 single point on a slab in our DFT code, with a search for lower electronic states, 3 runs (64 to 76 atoms): 138 to 294 s each on 16 vCPUs (AMD EPYC, Intel Xeon).", "r²SCAN+rVV10 single point on a slab in our DFT code, with a search for lower electronic states, 2 runs (64 to 76 atoms): 241 to 463 s each on 16 vCPUs (AMD EPYC).", "optB88-vdW single point on a slab in our DFT code, with a search for lower electronic states, 2 runs (64 to 76 atoms): 175 to 277 s each on 16 vCPUs (AMD EPYC, Intel Xeon).", "RPBE single point on a slab in our DFT code, with a search for lower electronic states, 2 runs (64 to 76 atoms): 124 to 158 s each on 16 vCPUs (AMD EPYC).", "searches for saddles and their ends with a learned potential, and not DFT (76 atoms): 6 s on one shared H100.", "rev-vdW-DF2 force constants of an adsorbate by finite differences in our DFT code, 2 runs (76 atoms): 683 to 1,682 s each on 16 vCPUs (AMD EPYC, Intel Xeon)."]}